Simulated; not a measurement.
{"formula": "Pr2H2SeS", "space_group": "P-3m1", "property": "refractive index and optical absorption", "method": {"name": "r²SCAN by independent particles, moved to HSE06's gap, without excitons, local fields, phonons or spin–orbit coupling", "program": "our DFT code", "known_error": "We have no test with 4f electrons held in the core, and in our tests on 54 other crystals with direct gaps over 1.2 eV, it missed the refractive index measured below the gap by 3% on average."}, "notes": ["The 4f electrons of Pr are held in the core, so every transition from or to them is missing, and the real crystal can absorb light below these onsets.", "The onsets share the error of HSE06's gap. In our tests on six semiconductors with 4f electrons in the core, HSE06's gap was narrower than the measured one, mostly an edge of absorption, by 0.35 eV on average and by up to 0.6.", "The remaining notes are on the crystal's structure and ground state.", "Pr is calculated as trivalent, with its 4f electrons held in the core, so their moment and levels are left out. Its PAW file is pslibrary's, regenerated with an added f projector that was set by agreement with VASP.", "The gap in r²SCAN is usually too narrow, but the 4f levels that are left out, above all Pr's and Tb's, can really lie inside a wide gap, and make the real one narrower still."], "structure": {"cell": {"a": 4.015, "c": 7.852}, "sites": [["Pr", "2d", "1/3", "2/3", 0.2584], ["H", "2d", "1/3", "2/3", 0.7431], ["Se", "1a", 0, 0, 0], ["S", "1b", 0, 0, 0.5]], "relaxed_in": "r²SCAN", "starting_structure": "a calculated one from the Alexandria database"}, "values": {"refractive_index_at_long_wavelengths": 2.65, "electronic_permittivity": 7.01, "refractive_index_at_589_nm": 2.83, "refractive_index_at_589_nm_by_polarisation": {"across c": 2.88, "along c": 2.74}, "birefringence_at_long_wavelengths": 0.097, "birefringence_at_589_nm": 0.143, "abbe_number": 11, "onset_of_direct_absorption_at_1_per_μm_eV": 2.78, "onset_above_band_gap_eV": 0.0, "onset_of_direct_absorption_at_10_per_μm_eV": 3.61, "direct_absorption_at_589_nm_per_μm": 0, "efficiency_of_an_ideal_solar_cell_0.5_μm_thick_by_direct_absorption_percent": 7.3}, "ground_state": {"method": "r²SCAN", "program": "our DFT code", "energy_above_hull_meV_per_atom": 1, "magnetic_order_without_4f_moments": "none"}, "notes_on_the_results": {"notes": ["Every transition is moved up by 0.32 eV, which makes the least direct gap 2.78 eV, as in HSE06. That is also its band gap.", "The transition across r²SCAN's least direct gap, at Γ, is allowed: its Kane energy 2|p|²/m is 10.42 eV, as a mean over polarisations (16 across c and 0.01 along c). That is summed over the 3 transitions within about 0.03 eV of the lowest.", "Some polarisation reaches 1 per μm at 2.78 eV, and at 3.56 eV all of them do, a spread of 0.79 eV. By axis, it is first reached at 2.78 eV across c and 3.56 eV along c.", "Up to 10 eV, the mean ε₂, smoothed by 0.1 eV, has a peak of 17 at 5.9 eV.", "Sunlight (AM1.5G) offers 3.3 mA/cm² above the band gap of 2.78 eV, of which a film 500 nm thick on a mirror, with no reflection at its front, absorbs 3.2. With only the radiative loss of a perfect absorber with that gap, a film's efficiency would be 7.3%."]}, "run_times": {"this_property": ["Our DFT code, HSE06 single point with band energies (6 atoms, 108 k-points, bands at 1 k-point): 16 s on 16 vCPUs (Intel Xeon).", "Our DFT code, r²SCAN single point with independent-particle optics (6 atoms, 196 k-points, 56 bands, k·p interpolation between the k-points): 30 s on 4 vCPUs (Intel Xeon).", "Our DFT code, r²SCAN single point with independent-particle optics (6 atoms, 196 k-points, 1 k-point for the optics, 21 empty bands): 10 s on 4 vCPUs (Intel Xeon).", "Together these used 6.9 vCPU-minutes."]}}